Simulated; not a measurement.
{"formula": "BaSe2", "space_group": "C2/m", "property": "refractive index and optical absorption", "method": {"name": "r²SCAN+rVV10 by independent particles, moved to HSE06's gap, without excitons, local fields, phonons or spin–orbit coupling", "program": "dft", "known_error": "In our tests on 54 crystals with direct gaps over 1.2 eV, it missed the refractive index measured below the gap by 3% on average, while Abbe numbers were about a quarter too high, and absorption near the edge was often only half the measured."}, "notes": ["Local fields, which are strong in a molecule or a molecular ion, would lower the index most along its bonds, and can halve the birefringence.", "The onsets share the error of HSE06's gap. In our tests on 150 semiconductors to which it gave 1 to 4 eV, HSE06 missed the measured gap by 0.3 eV on average, and was up to about 1 eV too narrow in ionic ones.", "Coordinates of k are in the reciprocal axes of the conventional cell."], "caution": "The crystal's structure or ground state is in some doubt; see the notes after the results.", "values": {"refractive_index_at_long_wavelengths": 2.76, "electronic_permittivity": 8.15, "refractive_index_at_589_nm": 2.64, "refractive_index_at_589_nm_by_polarisation": {"at 31° from c": 2.8, "along b": 2.32, "at 56° from a": 2.69}, "birefringence_at_long_wavelengths": 1.598, "birefringence_at_589_nm": 0.478, "abbe_number": null, "onset_of_direct_absorption_at_1_per_μm_eV": 1.46, "onset_above_band_gap_eV": 0.0, "onset_of_direct_absorption_at_10_per_μm_eV": 1.61, "direct_absorption_at_589_nm_per_μm": 19, "efficiency_of_an_ideal_solar_cell_0.5_μm_thick_by_direct_absorption_percent": 32.3}, "structure": {"cell": {"a": 6.373, "b": 6.24, "c": 5.275, "beta": 114.93}, "sites": [["Ba", "2a", 0, 0, 0], ["Se", "4i", 0.4358, 0, 0.7467]], "relaxed_in": "r²SCAN+rVV10", "starting_structure": "a calculated one from the Alexandria database"}, "ground_state": {"method": "r²SCAN+rVV10", "program": "dft", "energy_above_hull_meV_per_atom": 45, "magnetic_order": "none"}, "notes_on_the_results": {"notes": ["Every transition is moved up by 0.51 eV, which makes the least direct gap 1.46 eV, as in HSE06. That is also its band gap.", "The transition across r²SCAN+rVV10's least direct gap, at the zone-boundary point k = (0.5, 0.5, −0.5), is allowed: its Kane energy 2|p|²/m is 2.35 eV, as a mean over polarisations.", "Some polarisation reaches 1 per μm at 1.46 eV, and at 2.85 eV all of them do, a spread of 1.39 eV. The first polarisation lies at 7° from c and the last nearly perpendicular to the bc plane, 77° apart.", "Up to 8 eV, the mean ε₂, smoothed by 0.1 eV, has 5 peaks, of which the lowest in energy and the most prominent are 9.1 at 1.8 eV, 7.8 at 4.8 eV, 7.1 at 5.7 eV and 6.3 at 7.6 eV.", "Light of 589 nm lies above the direct gap, so the index there is the real part of a complex one, which we haven't tested and which can change fast with the wavelength. The mean index doesn't rise from 656 nm to 486, where it is 2.89 and 2.56, so it has no Abbe number.", "The mean indices, the absorption, its onsets and the efficiency are from n and k averaged over the three principal polarisations, whose permittivities are the eigenvalues of the complex tensor. The electronic permittivity is the mean of those eigenvalues in the static limit, and so needn't be the mean index squared. At 589 nm the three polarisations have indices of 2.32, 2.37 and 3.24, and coefficients 4πk/λ of 0.22, 1.0 and 55 per μm. The principal polarisations aren't all linear here, so their indices differ from those of linear ones, which give the birefringence. The onsets that are given for single polarisations are for linear ones, which needn't be these. Where the polarisations differ much, a real film or powder can be far from their mean, depending on its grains' size and orientation.", "Sunlight (AM1.5G) offers 30.3 mA/cm² above the band gap of 1.46 eV, of which a film 500 nm thick on a mirror, with no reflection at its front, absorbs 30.0. With only the radiative loss of a perfect absorber with that gap, a film's efficiency would be 32.3%.", "The remaining notes are on the crystal's structure and ground state.", "The crystal's relaxation began in space group P-1 with 3 atoms in the primitive cell, and ended within 0.03 Å of the higher symmetry of space group C2/m.", "Another structure of this formula, a measured one (COD 7221479) in space group C2/c, lies 35 meV per atom below the crystal.", "At its size, the gap in r²SCAN+rVV10 is typically 20 to 40% too narrow, by our tests, and can be under half the real one."]}, "run_times": {"this_property": ["HSE06 single point with band energies (3 atoms, 180 k-points, bands at 6 k-points): 16 s on 16 vCPUs (AMD EPYC).", "r²SCAN+rVV10 single point with independent-particle optics, 2 runs (3 atoms, 200 k-points): 13 s (1 k-point for the optics, 11 empty bands) and 12 min (23 empty bands, k·p interpolation between the k-points) on 4 vCPUs (AMD EPYC).", "Together these used 54 vCPU-minutes."]}}